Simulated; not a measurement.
{"title": "Selective deposition: Mo(CO)₆ [hexacarbonylmolybdenum] on a layer of the inhibitor SiMe₃(NMe₂) [(dimethylamino)trimethylsilane] on bare Mo(110)", "layer": {"each_molecule_binds_by": "SiMe₃(NMe₂) → SiC₅H₁₄N* + ½ H₂", "molecules_in_the_full_cell": 3, "molecules_per_nm2": 2.0, "note": "The layer is taken as given here, whether or not it would form and last at a process's temperature."}, "notation": "A star marks what is bound to the surface, and an inhibitor's group is written as its formula in square brackets.", "series": [{"series": "Selective deposition: Mo(CO)₆ [hexacarbonylmolybdenum] on a layer of SiMe₃(NMe₂) [(dimethylamino)trimethylsilane] on each surface", "what_changes": "the surface"}, {"series": "Selective deposition: each precursor on a layer of SiMe₃(NMe₂) [(dimethylamino)trimethylsilane] on bare Mo(110)", "what_changes": "the precursor"}, {"series": "Selective deposition: Mo(CO)₆ [hexacarbonylmolybdenum] on a layer of each inhibitor on bare Mo(110)", "what_changes": "the inhibitor"}], "method": {"slab": "The slab was cut from the bulk crystal, with 4 atomic layers. The lowest 2 are held at the bulk's places. Its pattern was then repeated in a wider cell. Learned potentials proposed the layer's packing. For this record DFT relaxed all but the 44 held atoms of the slab's 151 (Mo₈₈Si₃C₁₅H₄₂N₃), in a periodic cell of 12.96 by 13.34 Å at 117° (1.54 nm²) that is 27.5 Å high. Those atoms and that height are the full layer's.", "dft": "Plane-wave PAW DFT, with a cutoff of 540 eV (around which the plane waves fade out), a 2×2 mesh of k-points shifted from Γ by 0.5 and 0.5 of a step, Gaussian smearing of 0.2 eV and a dipole correction. Each gas is one molecule in a box, at the same cutoff. Structures were converged on r²SCAN+rVV10's own forces, to 0.05 eV/Å, or at worst 0.1, unless a doubt says otherwise, by our optimiser, in which a learned potential only chooses the next point. Each energy is then a single point with a search for lower electronic states, magnetic ones included. The values in optB88-vdW and rev-vdW-DF2 are such single points on r²SCAN+rVV10's structures, and not those methods' own minima or saddles.", "search": "The structures were proposed by the potential PET-MAD (PET-MAD-S 1.6, learned from r²SCAN without spin), with D3(BJ) added. For binding, the whole precursor was dropped on the layer from up to 32 starts, and the lowest were briefly annealed with the layer. A reaction's own start counts as bound too, unless the potential's way in to it has a hump that would hinder it. A lower start behind such a hump is noted, or listed as a reaction if it binds by over 1.8 eV. Each search's energies count from the lowest, in DFT, of a few forms of the layer alone, among them any lower one that it had itself made. These reactions were searched, unless a note says otherwise: the sort that is fastest on the clean face and up to two others, at the roomiest places that the layer leaves, and the likeliest of a few sorts of attack on the inhibitor. For each, the precursor was lowered into the layer from up to 32 starts, held with its bonds half made, and annealed. The lowest structures were climbed to saddles, or scanned along those bonds. Where the top was low, the precursor was also drawn back out by stages, to look for a higher point on its way in. DFT then converged the best path's top and its products, but didn't follow the path between them. A saddle has a negative curvature in DFT along the reacting bonds, and may have soft unstable motions besides. Where none was reached, the top is a structure that springs held, without the springs' energy, which can lie above or below the true saddle. Where the way in has a top too, the values are for the one whose free energy at 500 K is estimated to be higher, and each rate takes whichever is higher by its own method and temperature. A second learned potential also annealed some of the best structures, and its structure is used where DFT found that clearly lower. A lower pose or path, or another reaction altogether, may exist.", "warnings": "The optimiser's points go through the program's interface for dynamics, which can warn of a trajectory's energy whenever the search jumps to an unrelated structure. A real change of electronic state at a given structure shows against its single point, and is then listed as a doubt.", "states": "All of these are r²SCAN+rVV10's, unless a key names another method. An atom's number is its place in the cell, and a bonded neighbour is any atom within about 1.3 times the sum of the covalent radii, which at a saddle can be a mere contact. Energies count from the surface before the step, with any arriving gas far away. The dipole is the whole cell's, and is positive where its positive end is on top. The room above a site is the mean distance to the inhibitors' nearest heavy atom from points 1.5, 3 and 4.5 Å above it, each counted up to 6 Å. Positions are those of the precursor and the atoms that hold it, with the vacuum along +z.", "rates": "Rates are by transition-state theory, from each named method's energies on r²SCAN+rVV10's structures, with a value for each temperature. The spread is the range of the methods' logarithms. rev-vdW-DF2 and optB88-vdW are close kin, so their agreement shows little. Gases are ideal, with their translation, rigid rotation, symmetry number and spin. Estimated vibrations come from a rule of ours, which turns a gas's rigid motions into soft vibrations and is fitted to calculated ones, so their prefactors are only typical ones. On 919 calculated states, most of them outside that fit, it misses the free energy's thermal part by 12% on average (about 13-fold in a rate at 280 °C), and by far more with bulky ligands, so it's shifted to match a like calculated state where there is one. For a bulky precursor that is bonded or reacting on an insulator's layer, that shift instead comes from fits of ours to how tightly its structure is held, made on about 4,000 calculated states. With each face left out in turn, they miss those states' thermal part by 5% on average (about threefold in a rate at 250 °C). They're less sure in the most crowded states, and at a top that is no saddle. On a conductor's layer the same fits are used, and are less sure, since they were made on insulators. They're corrected there by half of their mean miss on the clean face, for that precursor or else for others. Every site is taken to cover 0.2 nm², to match the calculated one, to ignore its neighbours and to trap each molecule that strikes it while it's empty. Desorption follows from that by detailed balance. “At once” marks a constant over kT/h, about 10¹³ s⁻¹, where this theory fails and no spread is given. A reaction's rate is how fast an unreacted site is converted for good, if that were its only reaction. A product can fall back until its by-product leaves, or until a further step uses it up, which is assumed to take a second. Only the time that a site spends unreacted is counted, unless a reaction's note says otherwise, so a rate can exceed that step's. The rate includes the wait for a molecule, so it can't exceed the collisions, and methods that all reach that limit may still differ on the barrier. Tunnelling, other conformers and a weakly bound molecule's free gliding are left out, so the spread isn't the whole error. These are single steps on an ideal face, and not rates of growth."}, "known_errors": ["This method's transition states missed our check against measurements: r²SCAN+rVV10 put 18 of 19, mostly of small molecules on silicon and metals, lower against the gas than experiments do, and was off by 0.38 eV on average (76% of their mean size, or 3.7 decades in a rate at 250 °C), and rev-vdW-DF2 by 0.30 eV (59%). A second check judged r²SCAN+rVV10's mean errors by pass marks that we fixed beforehand. Its measurements are mostly of small molecules, and its desorptions mostly of weakly bound ones, near 200 K. The 55 free-energy barriers to desorption from metals were 22% off, mostly too high, which passes, but is no better than guessing one value for all (rev-vdW-DF2 was 30% off, mostly too low, and misses). Without Au and Ag r²SCAN+rVV10's error is 32%, which would miss. The 31 on bare oxides and graphite were 18% off, which passes (rev-vdW-DF2 was 29% off, and misses). The 20 prefactors of desorption were 1.5 decades off, mostly too high, which only just passes, but is no better than guessing one value for all. The 16 free-energy barriers to a first reaction on metals were 26% off, mostly too low, which misses (rev-vdW-DF2 was 26% off, mostly too low, and misses). The 14 free-energy barriers to a layer's decomposition on metals were 51% off, mostly too high, which misses, and is no better than guessing one value for all (rev-vdW-DF2 was 50% off, and misses). The worst was four times too high, in a perfect layer that left its fragments no free site, and 3 more layers gave no value. The 10 chances that a precursor reacts at a collision were 4.2 decades off, too high in 8, which misses, and is no better than guessing one value for all (rev-vdW-DF2 was 4.0 decades off, too high in 8, and misses). About half of those references are our estimates from the dose that saturates a face, whereas the calculation is for its best site. The 12 chances that H₂ or CH₄ reacts at a collision with a metal were 1.6 decades off, too high in 12, which passes (rev-vdW-DF2 was 1.0 decades off, too high in 10, and passes). The 43 full layers' densities were 27% off, which misses. On metals the outcome was right for 42 of 43 molecules that react on heating, and 18 of 27 that leave whole, which misses. Another 5 of its slowest cases hadn't ended. No rate was checked for a precursor of Mo, Ru or Hf, on a native oxide, or for any precursor on a layer.", "The layer is one packing in a small periodic cell, on an ideal slab, and a missing molecule repeats in every cell. A real layer has a range of gaps, and boundaries and dirt, and can spread aside to make room. A co-reactant can also change it, as by hydrolysing a silane's remaining ligands. So these numbers don't say whether a real film grows. No barrier in a layer has been checked against a measurement.", "Forty cases on layers were searched again, from another seed and with twice the effort. In r²SCAN+rVV10, 76 bound states moved by 0.06 eV on average (5% of the binding), and three were lower by 0.2 to 0.9 eV. 126 reactions' tops moved by 0.15 eV (13% of their mean distance from the gas's level): 12 were lower by 0.2 to 1.3 eV, and 14 higher by 0.2 to 1.0. So the fastest rate at 250 °C moved over a hundredfold on 17 of 75 faces. Both searches share their potentials and their rules for sites, and can miss the same path.", "Outside the rates, energies are electronic ones, extrapolated to no smearing, with no zero-point, thermal or entropy terms and no spin–orbit coupling. They hold for this slab and coverage, and the slab's size wasn't varied for this case.", "These are calculated steps on ideal slabs, and no forecast of whether or where a film grows, even where the methods agree. A rule that we built on such steps called 22 of 50 published cases of selective deposition rightly (44%), where always saying “no selectivity” gets 25."], "on_the_full_layer": {"the_layer_alone": {"room_above_the_roomiest_site_Å": 2.6, "work_function_eV": 2.84, "dipole_e_Å": 1.72}, "binding": {"doubts": ["Some of these results are doubtful; see the notes after them."], "value": {"quantity": "adsorption energy of the whole precursor, which is negative where it binds", "eV": {"r²SCAN+rVV10": -0.33, "optB88-vdW": -0.43, "rev-vdW-DF2": -0.26}, "agreement": "The slab's 3 methods with dispersion agree on the sign, and span 0.17 eV, or 52% of r²SCAN+rVV10's value."}, "held_by": "no bond or hydrogen bond, going by distances", "shortest_distances_Å": {"its O to an inhibitor's H": 2.43}, "height_of_its_Mo_above_the_undisturbed_layer's_highest_heavy_atom_Å": 2.4, "bader_charge_of_the_bound_molecule_e": -0.09, "notes": ["optB88-vdW's values are less sure, since the program warned of the bound precursor (density in vacuum).", "rev-vdW-DF2's values are less sure, since the program warned of the bound precursor (density in vacuum)."], "notes_on_the_results": {"doubts": ["The whole precursor binds more strongly once it has entered between the inhibitors, which is listed as a reaction.", "The program warned of the electronic state or energy of the bound precursor (density in vacuum)."]}}, "reactions": [{"sort": "scission of its Mo–CO bond", "equation": "Mo(CO)₆ → Mo(CO)₅* + CO*"}, {"sort": "the whole precursor's entry between the inhibitors, to bind there", "equation": "Mo(CO)₆ → Mo(CO)₆*, between the inhibitors"}], "not_searched": ["No attack on the inhibitor was searched, since none of the usual sorts suits it and this precursor."], "rates": {"celsius": [150, 250, 350], "gas_pressure_Pa": 10, "log10_collisions_with_a_site_per_second": [4.2, 4.2, 4.1], "the_whole_molecule": {"vibrations": "estimated", "entropy_of_adsorption_J_per_mol_K_at_250_C_and_1_bar": -162, "desorption": {"log10_rate_constant_per_second": {"r²SCAN+rVV10": ["at once", "at once", "at once"], "rev-vdW-DF2": ["at once", "at once", "at once"], "optB88-vdW": [12.6, "at once", "at once"]}}, "log10_share_of_sites_taken_if_it_did_not_react": {"r²SCAN+rVV10": [-9.6, -10.2, -10.5], "rev-vdW-DF2": [-10.5, -10.9, -11.1], "optB88-vdW": [-8.4, -9.2, -9.7], "spread": [2.1, 1.7, 1.4]}}, "reactions": [{"equation": "Mo(CO)₆ → Mo(CO)₅* + CO*"}, {"equation": "Mo(CO)₆ → Mo(CO)₆*, between the inhibitors"}]}}, "on_the_layer_with_one_molecule_missing": {"the_layer_alone": {"room_above_the_roomiest_site_Å": 4.4, "work_function_eV": 3.23, "dipole_e_Å": 1.4}, "binding": {"doubts": ["Some of these results are doubtful; see the notes after them."], "value": {"quantity": "adsorption energy of the whole precursor, which is negative where it binds", "eV": {"r²SCAN+rVV10": -5.73, "optB88-vdW": -5.03, "rev-vdW-DF2": -5.24}, "agreement": "The slab's 3 methods with dispersion agree on the sign, and span 0.70 eV, or 12% of r²SCAN+rVV10's value."}, "held_by": "bonding of its C to the face's Mo, bonding of its Mo to the face's Mo and bonding of its O to the face's Mo", "shortest_distances_Å": {"its C to the face's Mo": 2.13}, "height_of_its_Mo_above_the_undisturbed_layer's_highest_heavy_atom_Å": -2.3, "bader_charge_of_the_bound_molecule_e": -3.63, "notes_on_the_results": {"doubts": ["It counts as whole here, but has taken so much charge from the surface that it has all but reacted."]}}, "reactions": [{"sort": "scission of its Mo–CO bond", "equation": "Mo(CO)₆ → Mo(CO)₅* + CO*"}], "not_searched": ["No further reaction was searched, since in the learned potential the precursor reacts freely with the face itself."], "note_on_the_rates": "The bound precursor hardly leaves at these temperatures, so its metal is taken up however slowly it then reacts.", "rates": {"celsius": [150, 250, 350], "gas_pressure_Pa": 10, "log10_collisions_with_a_site_per_second": [4.2, 4.2, 4.1], "the_whole_molecule": {"vibrations": "estimated", "entropy_of_adsorption_J_per_mol_K_at_250_C_and_1_bar": -224, "desorption": {"log10_prefactor_per_second_at_250_C": 19.6, "arrhenius_activation_energy_eV_at_250_C": {"r²SCAN+rVV10": 5.69, "rev-vdW-DF2": 5.2, "optB88-vdW": 4.99}, "log10_rate_constant_per_second": {"r²SCAN+rVV10": [-48.2, -35.2, -26.4], "rev-vdW-DF2": [-42.3, -30.4, -22.4], "optB88-vdW": [-39.8, -28.4, -20.7], "spread": [8.4, 6.8, 5.7]}}, "log10_share_of_sites_taken_if_it_did_not_react": {"r²SCAN+rVV10": [0.0, 0.0, 0.0], "rev-vdW-DF2": [0.0, 0.0, 0.0], "optB88-vdW": [0.0, 0.0, 0.0], "spread": [0.0, 0.0, 0.0]}}, "reactions": [{"equation": "Mo(CO)₆ → Mo(CO)₅* + CO*"}]}}, "run_times": ["annealing of the layer with the learned potential PET-MAD and D3(BJ), 2 runs (130 to 151 atoms): 316 to 1,218 s each on 16 vCPUs (AMD EPYC, Intel Xeon).", "search for the precursor's poses on the layer with the learned potential PET-MAD and D3(BJ), 2 runs (143 to 164 atoms): 578 to 1,140 s each on 16 vCPUs (AMD EPYC, Intel Xeon).", "search for the precursor's reaction in the layer with the learned potential PET-MAD and D3(BJ), 2 runs (143 to 164 atoms): 3,765 to 5,229 s each on 16 vCPUs (AMD EPYC).", "r²SCAN+rVV10 relaxation of a molecule in the DFT code, with the learned potential PET-MAD choosing the steps (13 atoms): 85 s on 8 vCPUs (AMD EPYC).", "r²SCAN+rVV10 single point of a molecule in the DFT code, with a search for lower electronic states (13 atoms): 46 s on 8 vCPUs (AMD EPYC).", "r²SCAN+rVV10 relaxation, with the learned potential PET-MAD choosing the steps, 12 runs (130 to 164 atoms): 107 to 763 s each on 16 vCPUs (AMD EPYC, Intel Xeon).", "anneals by molecular dynamics, and relaxations with a learned potential, and not DFT, 4 runs (143 to 164 atoms): 100 to 184 s each on one shared H100.", "r²SCAN+rVV10 single point, with a search for lower electronic states, 10 runs (130 to 164 atoms): 995 to 2,159 s each on 16 vCPUs (AMD EPYC).", "r²SCAN+rVV10 held relaxation, with the learned potential PET-MAD choosing the steps (164 atoms): 698 s on 16 vCPUs (AMD EPYC).", "r²SCAN+rVV10 search for a saddle in the DFT code, with the learned potential PET-MAD choosing the steps, 4 runs (143 to 164 atoms): 1,560 to 2,597 s each on 16 vCPUs (AMD EPYC).", "rev-vdW-DF2 single point, with a search for lower electronic states, 10 runs (130 to 164 atoms): 515 to 875 s each on 16 vCPUs (AMD EPYC, Intel Xeon).", "optB88-vdW single point, with a search for lower electronic states, 10 runs (130 to 164 atoms): 603 to 1,078 s each on 16 vCPUs (AMD EPYC).", "rev-vdW-DF2 single point of a molecule in the DFT code, with a search for lower electronic states (13 atoms): 25 s on 8 vCPUs (AMD EPYC).", "optB88-vdW single point of a molecule in the DFT code, with a search for lower electronic states (13 atoms): 25 s on 8 vCPUs (AMD EPYC)."]}